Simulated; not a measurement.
{"formula": "Y2ScAlS6", "space_group": "R3", "property": "effective masses", "method": {"name": "r²SCAN without spin–orbit coupling or phonons, as the bare bands' conductivity masses, averaged over each edge's carriers at 300 K", "program": "The DFT code and BoltzTraP2 26.3.1", "known_error": "In our tests against HSE06 with spin–orbit coupling, r²SCAN's mean masses were 8% off for the electrons of 12 semiconductors and 13% off for the holes of nine, which were mostly too light."}, "notes": ["A carrier's mass is the harmonic mean over directions.", "The distance to the next band is the least at one k-point, among the states within 0.1 eV of the edge.", "Coordinates of k are in the reciprocal axes of the conventional cell.", "The remaining notes are on the crystal's structure and ground state.", "The gap in r²SCAN is typically 20 to 30% too narrow, by our tests."], "structure": {"cell": {"a": 6.606, "c": 17.335}, "sites": [["Y", "3a", 0, 0, 0], ["Y", "3a", 0, 0, 0.5003], ["Sc", "3a", 0, 0, 0.205], ["Al", "3a", 0, 0, 0.7044], ["S", "9b", 0.0498, 0.3355, 0.7756], ["S", "9b", 0.0605, 0.705, 0.2804]], "relaxed_in": "r²SCAN", "starting_structure": "a calculated one from the Alexandria database"}, "values": {"electron_mass_mₑ": 1.3, "electron_masses_by_direction_mₑ": {"in the ab plane": 1.2, "along c": 1.5}, "electron_density_of_states_mass_mₑ": 3.6, "effective_density_of_conduction_states_at_300_K_per_cm3": 1.7e+20, "conduction_bottom_at": "zone-boundary point k = (0, 0.5, 1)", "distance_to_the_next_conduction_band_eV": 0.32, "hole_mass_mₑ": 0.83, "hole_masses_by_direction_mₑ": {"in the ab plane": 1.7, "along c": 0.41}, "hole_density_of_states_mass_mₑ": 0.91, "effective_density_of_valence_states_at_300_K_per_cm3": 2.2e+19, "valence_top_at": "Γ", "distance_to_the_next_valence_band_eV": 0.08}, "ground_state": {"method": "r²SCAN", "program": "dft", "energy_above_hull_meV_per_atom": 87, "magnetic_order": "none"}, "run_times": {"this_property": ["r²SCAN single point with band energies (10 atoms, 50 k-points, bands at 56 k-points): 17 s on 4 vCPUs (AMD EPYC).", "r²SCAN single point with band energies, 4 runs (10 atoms, 50 k-points): from 13 s to 20 s (both of those: bands at 320 k-points) on 16 vCPUs (AMD EPYC), summing to 68 s.", "BoltzTraP2, band interpolation and Boltzmann transport (10 atoms, 5 bands, 583 irreducible k-points): 6 s on 4 vCPUs (AMD EPYC).", "Together these used 20 vCPU-minutes."]}}